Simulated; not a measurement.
{"formula": "Ta", "space_group": "Im-3m", "property": "relaxed structure and ground state", "method": {"name": "r²SCAN", "program": "dft", "spin_orbit_shift_from": {"band gap": "r²SCAN+SOC"}, "in_general": "The crystal is relaxed with density functional theory in a plane-wave PAW code, using r²SCAN, a meta-GGA functional, with spin. DFT starts from a learned potential's guess (PET-MAD or PET-OMat) where that lies near the starting structure, and from the starting structure too where the guess goes far. A few collinear magnetic orders are tried wherever a moment survives, and the relaxation keeps the starting symmetry unless such an order lowers it. All this is at 0 K, for perfectly ordered crystals, without zero-point energy, spin–orbit coupling, a Hubbard U or long-range dispersion forces."}, "structure": {"cell": {"a": 3.305}, "sites": [["Ta", "2a", 0, 0, 0]], "relaxed_in": "r²SCAN", "starting_structure": "a measured one from the Crystallography Open Database", "before_relaxation": {"space_group": "Im-3m", "cell": {"a": 3.303}, "sites": [["Ta", "2a", 0, 0, 0]]}}, "values": {"volume_Å3_per_atom": 18.05, "density_g_per_cm3": 16.65, "formation_energy_eV_per_atom": -0.001, "cohesive_energy_eV_per_atom": 7.96, "band_gap_eV": 0.0, "formation_energy_with_spin_orbit_eV_per_atom": -0.001, "band_gap_with_spin_orbit_eV": 0.0, "magnetic_order": "none"}, "measured": ["Measured at an unlisted temperature: a = 3.303 Å (Mueller, Scripta Metallurgica, 1977; COD 1541266). The relaxed volume is 0.2% larger."], "notes_on_the_results": {"notes": ["Relaxed Ta: space group Im-3m, 1 atom in the primitive cell, 18.05 Å³ per atom, 16.65 g/cm³", "Neighbours: Ta has 14 Ta (8 at 2.86 and 6 at 3.30 Å).", "Formation energy: −0.001 eV per atom, from bcc Ta (space group Im-3m).", "Magnetism: no moments. No lower state came from starting with parallel or opposed spins.", "Band gap (r²SCAN): none, so it is a metal. The density of states at the Fermi level, averaged over about 0.1 eV, is 1.23 per eV per atom.", "In r²SCAN it is a metal with spin–orbit coupling and without it. The coupling raises the density of states at the Fermi level by 0.03 per eV per atom, to 1.26.", "In r²SCAN the coupling hardly changes the formation energy."]}, "run_times": {"this_calculation": ["r²SCAN single point, 7 runs: from 1 s (1 atom, 15×15×15 k-mesh, light settings) to 10 s (2 atoms, 2,048 k-points, spin-polarised, light settings) on 4 vCPUs (Intel Xeon), summing to 21 s.", "r²SCAN relaxation, 2 runs (1 atom, 4 steps): 5 s (17×17×17 k-mesh) and 7 s (23×23×23 k-mesh) on 4 vCPUs (Intel Xeon).", "r²SCAN single point with band energies (1 atom, 14×14×14 k-mesh, bands at 376 k-points): 2 s on 4 vCPUs (Intel Xeon).", "r²SCAN single point with density of states (1 atom, 20×20×20 k-mesh): 2 s on 4 vCPUs (Intel Xeon).", "r²SCAN+SOC single point with density of states (1 atom, 20×20×20 k-mesh): 8 s on 4 vCPUs (Intel Xeon).", "Together these used 3.0 vCPU-minutes."]}}